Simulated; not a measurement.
{"formula": "AgMn2GeTe4", "space_group": "I-42m", "property": "phonon spectrum", "method": {"name": "harmonic phonons by finite displacements in r²SCAN+rVV10", "program": "The DFT code for the forces and phonopy 4.13 for the interpolation, with our own scripts for the force constants and sums", "known_error": "In our tests on crystals that r²SCAN makes magnetic metals, the highest optical frequency at Γ, without any longitudinal shift, was typically 4% from the measured one and at worst 19% (12 crystals), but it gave a stable ferromagnet (hcp Co) a large imaginary mode in two programs."}, "notes": ["The force constants are from frozen waves at 4 distinct wavevectors, on a superlattice that is at least 12 Å across. The softest waves were calculated again with more k-points.", "The electrons are smeared by 0.15 eV, which weakens any anomaly that comes from the Fermi surface.", "The sums over the modes are given whether or not the crystal survives to each temperature, and leave out anharmonicity, thermal expansion, the electrons' part and the spins' part.", "The k-points can move a metal's low modes far: in our tests a denser mesh raised one by half in one metal, and made a large imaginary one real in another.", "An instability that the Fermi surface causes between the calculated wavevectors could be missed, as could a weak one to a uniform strain.", "The Debye temperature is that of a Debye spectrum with the same mean frequency, and can lie far from the usual one, which rests on the sound waves.", "The dispersion's lines are in the reciprocal axes of the conventional cell, and run from Γ up to the wave that doubles the primitive cell. A point with * is interpolated, which is least sure for the lowest branches, and can make a real mode imaginary.", "Wavevectors q are in the reciprocal axes of the conventional cell.", "The values leave out spin–orbit coupling.", "The remaining notes are on the crystal's structure and ground state.", "r²SCAN+rVV10 can give a metal moments that are too large, or that the real one lacks, and can choose the wrong order."], "caution": "Some of these results are doubtful; see the notes after them.", "values": {"has_imaginary_modes": false, "highest_frequency_cm-1": 202, "optical_frequencies_at_gamma_cm-1": [32, 32, 49, 55, 55, 59, 114, 118, 120, 120, 123, 124, 178, 178, 180, 187, 187, 189, 189, 194, 194], "frequencies_at_zone_boundary_cm-1": {"q = (0, 0, 1)": [25, 25, 29, 29, 37, 43, 43, 46, 74, 82, 121, 121, 122, 125, 125, 175, 175, 186, 190, 190, 193, 195, 198, 198], "q = (1/2, 1/2, 0)": [27, 28, 28, 34, 34, 38, 44, 55, 94, 96, 96, 109, 124, 127, 128, 179, 186, 187, 189, 191, 192, 193, 193, 194], "q = (1/2, 0, 1/2)": [28, 30, 35, 39, 44, 48, 55, 57, 80, 85, 106, 109, 120, 128, 129, 178, 181, 182, 184, 189, 190, 191, 198, 202]}, "dispersion_cm-1": {"(ζ, 0, 0)": {"ζ = 0": [0, 0, 0, 32, 32, 49, 55, 55, 59, 114, 118, 120, 120, 123, 124, 178, 178, 180, 187, 187, 189, 189, 194, 194], "ζ = 1/4*": [19, 22, 34, 34, 40, 49, 50, 55, 61, 107, 108, 119, 120, 125, 127, 178, 179, 181, 185, 186, 190, 193, 194, 197], "ζ = 1/2*": [30, 31, 32, 36, 47, 52, 53, 54, 78, 92, 97, 115, 118, 128, 129, 178, 180, 182, 185, 188, 190, 192, 196, 202], "ζ = 3/4*": [30, 32, 32, 37, 39, 44, 46, 48, 78, 86, 105, 119, 119, 126, 128, 176, 178, 186, 188, 189, 192, 194, 196, 201], "ζ = 1": [25, 25, 29, 29, 37, 43, 43, 46, 74, 82, 121, 121, 122, 125, 125, 175, 175, 186, 190, 190, 193, 195, 198, 198]}, "(ζ, ζ, 0)": {"ζ = 0": [0, 0, 0, 32, 32, 49, 55, 55, 59, 114, 118, 120, 120, 123, 124, 178, 178, 180, 187, 187, 189, 189, 194, 194], "ζ = 1/8*": [14, 15, 28, 32, 36, 49, 50, 55, 60, 110, 111, 120, 121, 124, 125, 178, 179, 180, 186, 188, 189, 192, 194, 194], "ζ = 1/4*": [26, 28, 30, 33, 44, 47, 54, 56, 59, 103, 107, 115, 122, 127, 127, 179, 181, 182, 186, 186, 191, 194, 194, 196], "ζ = 3/8*": [28, 30, 31, 33, 40, 43, 44, 55, 79, 97, 106, 109, 124, 127, 128, 179, 184, 185, 187, 187, 192, 193, 194, 195], "ζ = 1/2": [27, 28, 28, 34, 34, 38, 44, 55, 94, 96, 96, 109, 124, 127, 128, 179, 186, 187, 189, 191, 192, 193, 193, 194]}, "(0, 0, ζ)": {"ζ = 0": [0, 0, 0, 32, 32, 49, 55, 55, 59, 114, 118, 120, 120, 123, 124, 178, 178, 180, 187, 187, 189, 189, 194, 194], "ζ = 1/4*": [8, 8, 21, 32, 32, 48, 53, 53, 57, 114, 117, 119, 120, 120, 126, 177, 177, 182, 188, 188, 188, 191, 194, 194], "ζ = 1/2*": [16, 16, 31, 31, 38, 47, 49, 49, 52, 106, 117, 121, 121, 121, 127, 176, 176, 186, 188, 190, 190, 193, 195, 195], "ζ = 3/4*": [23, 23, 28, 28, 38, 45, 45, 48, 61, 94, 120, 121, 121, 124, 126, 175, 175, 187, 190, 190, 190, 195, 197, 197], "ζ = 1": [25, 25, 29, 29, 37, 43, 43, 46, 74, 82, 121, 121, 122, 125, 125, 175, 175, 186, 190, 190, 193, 195, 198, 198]}}, "density_of_states": {"bin_width_cm-1": 20, "percent_of_modes": [1, 17, 16, 2, 5, 9, 12, 0, 5, 31, 1]}, "mean_frequency_cm-1": 115, "mean_frequency_by_element_cm-1": {"Ag": 77, "Mn": 154, "Ge": 153, "Te": 96}, "debye_temperature_of_the_mean_frequency_K": 221, "widest_gap_cm-1": 45, "branch_groups": [{"branches": 15, "range_cm-1": [0, 130], "kinetic_energy_percent": {"Te": 64, "Ag": 20, "Mn": 11}}, {"branches": 9, "range_cm-1": [175, 202], "kinetic_energy_percent": {"Mn": 49, "Te": 26, "Ge": 25}}], "zero_point_energy_meV_per_atom": 21.5, "vibrational_free_energy_meV_per_atom": {"50 K": 19, "100 K": 11, "200 K": -19, "298 K": -60, "600 K": -232, "1000 K": -519}, "vibrational_entropy_J_per_K_mol_atoms": {"50 K": 9.9, "100 K": 20.9, "200 K": 35.8, "298 K": 45.3, "600 K": 62.4, "1000 K": 75.1}, "isochoric_heat_capacity_J_per_K_mol_atoms": {"50 K": 12.1, "100 K": 19.3, "200 K": 23.2, "298 K": 24.1, "600 K": 24.7, "1000 K": 24.9}, "isochoric_specific_heat_at_298_K_J_per_g_K": 0.241, "mean_on_site_force_constant_N_per_m": {"Ag": 50, "Mn": 88, "Ge": 116, "Te": 94}, "rms_displacement_along_one_axis_at_298_K_Å": {"Ag": 0.189, "Mn": 0.155, "Ge": 0.135, "Te": 0.148}, "rms_displacement_along_one_axis_at_0_K_Å": {"Ag": 0.055, "Mn": 0.055, "Ge": 0.048, "Te": 0.046}, "rms_displacement_by_axis_at_298_K_Å": {"Ag": {"c": 0.185, "perpendicular to c": 0.191}, "Mn": {"c": 0.158, "perpendicular to c": 0.154}, "Ge": {"c": 0.127, "perpendicular to c": 0.138}, "Te": {"c": 0.155, "perpendicular to c": 0.144}}}, "structure": {"cell": {"a": 6.35, "c": 12.397}, "sites": [["Ag", "2a", 0, 0, 0], ["Mn", "4d", 0, 0.5, 0.25], ["Ge", "2b", 0, 0, 0.5], ["Te", "8i", 0.2462, 0.2462, 0.3715]], "relaxed_in": "r²SCAN+rVV10", "starting_structure": "a calculated one from the Alexandria database"}, "ground_state": {"method": "r²SCAN+rVV10", "program": "dft", "energy_above_hull_meV_per_atom": 72, "magnetic_order": "ferromagnetic"}, "notes_on_the_results": {"notes": ["The zone's boundary is listed only where a wave doubles the cell. The softest mode there has 70% of its kinetic energy on Te and 24% on Mn. Mn moves furthest.", "It's calculated as a metal, without LO–TO splitting, so if the real crystal has a gap, the top of each band of modes may be too low.", "The forces are those of its calculated ferromagnetic order at 0 K.", "The remaining notes are on the crystal's structure and ground state.", "The ground state's bands, in r²SCAN+rVV10, touch or overlap only slightly, and that functional can close a real gap."]}, "run_times": {"this_property": ["r²SCAN+rVV10 single point, 40 runs (spin-polarised): from 46 s (8 atoms, 1,024 k-points) to 10 min (16 atoms, 512 k-points) on 16 vCPUs, summing to 2.2 h.", "phonopy, phonon spectrum and thermal properties from given force constants (8 atoms): 2 s on 4 vCPUs (AMD EPYC).", "phonopy, phonon density of states from given force constants (8 atoms): 1 s on 4 vCPUs (AMD EPYC).", "phonopy, phonon dispersion from given force constants (8 atoms): 1 s on 4 vCPUs (AMD EPYC).", "Together these used 35 vCPU-hours."]}}